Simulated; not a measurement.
{"property": "capture of carriers at a defect's level", "host": "wurtzite AlN", "formula": "AlN", "space_group": "P6_3mc", "defect": "Zn on a site of Al next to a vacancy of N", "symbol": "Zn_Al–v_N", "level": "(0/-1)", "series": ["Capture at the levels of Zn_Al–v_N in wurtzite AlN", "Capture at the (0/-1) level of Zn_Al in wurtzite AlN, alone and with a neighbouring defect", "Capture at the (0/-1) level of v_N in wurtzite AlN, alone and with a neighbouring defect"], "method": "Every value is calculated by DFT, and not measured, in our plane-wave PAW DFT code. Each is under its method's name: the screened hybrid HSE06; DD-r²SCAN, which is r²SCAN with a share of 1/ε∞ = 0.236 of unscreened exact exchange; the middle-range hybrid HISS; or plain r²SCAN, whose gap is too narrow. The cell has 160 sites, on r²SCAN's lattice, with one mean-value k-point and smooth cutoffs centred on 480 eV (HSE06 and HISS) and 510 eV (DD-r²SCAN and r²SCAN). Each charge's start came from a search of many sites, shapes and spins in r²SCAN and HSE06, on an earlier build. HSE06 relaxed those starts. To find two states that a downhill path joins, one charge's structure is then given the other charge and relaxed. Each method relaxed both states at those spins, and followed each along the line through the minima, with closed shells kept unpolarised. Lower electronic states were searched for at both minima's structures, and not at the other points. The points take a looser SCF tolerance than the default, which moved a test's energy by under 0.2 meV. Where the carrier leaves its orbital on the defect, the difference of the two curves is extended as a straight line. Levels have Kumagai and Oba's correction (Phys. Rev. B 89, 195205), and count from that method's own band edges. The ions beyond the cell are added, as a second vibration that a point charge displaces, to the relaxation energies, Huang–Rhys factors, light, barriers and cross-sections. Cross-sections follow Alkauskas, Yan and Van de Walle (Phys. Rev. B 90, 075202), on each method's anharmonic curves. All take HSE06's electron–phonon coupling with the bands within 26 meV of the edge, uncorrected for the cell's charge, and a point charge's Sommerfeld factor at HSE06's harmonic mean mass. That analysis is by our own code. There is no spin–orbit coupling, dispersion term, vibrational entropy or narrowing of the gap by vibrations.", "lab_check": {"result": "This kind missed most of the marks that were set before it was compared with measurements. Only its levels passed. The figures are HSE06's, mostly for Si, Ge and GaN, and no gate oxide or silicon nitride was checked.", "levels": "Passed in HSE06 and DD-r²SCAN, and missed in the other two. 55 of 57 were found, and missed by 0.13 eV on average (10% of the gap), and by up to 0.67. DD-r²SCAN's missed by 0.13, HISS's by 0.18 and r²SCAN's by 0.28. Differences within a host missed by 0.14 eV, which is 90% of their mean size, though those over 0.2 eV had the right sign in 93% of pairs. The only three in oxides (Ga₂O₃ and ZnO) were all about 0.4 eV too shallow (34 to 71% of their depth). HSE06's gaps of GaN and AlN are 8% too narrow, and the other hybrids' 5 to 16% too wide. Oxides' gaps may be further off.", "relaxation_energies": "Missed. 20 were too large by 0.17 eV on average (53% of the measured mean), as an offset and not a factor, and the other hybrids' were larger still. In GaN about 0.07 eV of that comes from how the measured ones are defined. Changes within a host were good to 28%, and those over 0.1 eV had the right sign in 96% of pairs. Ten phonon energies were 37% too low, largely as they leave out the ions beyond the cell.", "light": "Missed. All 16 energies were too low, by 0.45 eV on average (17%; DD-r²SCAN's missed by 12% and HISS's by 11%) and by up to 1.3 in ZnO, though changes over 0.2 eV within a host all had the right sign. Ten widths in GaN were within 11% on average, but their order was unreliable.", "cross_sections": "Missed badly. 30 of 44 got a value. The 16 that release under three times their relaxation energy were off by a median factor of 10, and by up to 10⁵. The other 14 were off by a median factor of about 6,000, and by up to 10¹⁰ or more, nearly all too low, as were all 7 at attractive centres.", "barriers": "Missed. The cross-sections' own had a value for only 11, which missed by 0.02 eV on average, or as much as their size. Of the 16 classical barriers on the curves, 8 were under 0.1 eV, and the rest were 0.12 to 2.3 eV. So a high barrier or a small cross-section here doesn't show that the real capture is slow."}, "known_error": "A random sample, of 69 levels of 25 defects, was repeated in HSE06 in a cell about twice as large, at one k-point. In gaps over 2 eV the levels moved by 0.3% of the gap on average, the relaxation energies by 1.5% of their mean and the barriers by 5% of theirs. In narrower gaps those were 1.3%, 7% and 27%, the last mostly in a few cases. Cross-sections typically moved under twofold, but at worst by over 10⁵ (in Ge). By the later, fuller set of those repeats, about one in nine distances between the minima, and one in seven Huang–Rhys factors, moved by 10% or more. Searching 26 crossings in all coordinates changed their barriers by about 20% of their mean, and lowered 5 by over 0.1 eV. In a small cell, VASP's HSE06 repeated 172 sums of the two relaxation energies to 0.3% of their mean in the wider gaps, and to 0.5% in the narrower. In one more it ended in another electronic state, and was 55% higher. A barrier that rests on an extended curve is rough. Searching 61 defects again, with three times the random moves, found a lower state at 7 of their 183 stable charges (4%).", "definitions": "Q is the mass-weighted distance along the straight line from the higher charge's minimum (x = 0) to the lower's (x = 1). A charge's relaxation energy is its energy at the other's structure above its own minimum. Its phonon energy is from the cell's curvature along Q about that minimum, and its Huang–Rhys factor counts the phonons in its relaxation. A barrier on the curves is the least classical energy at which the two states meet, with the carrier at its band's edge. Tunnelling or a crossing off the line can make a real activation energy far lower, and a repulsive centre's field adds to it. Marcus's is (released − λ)²/4λ, for the mean relaxation energy λ, where the two are within twofold. A capture is inverted if it releases more than the final charge's relaxation energy. Light's energies are vertical ones, between the level and that band's edge. They're given where they lie in the gap and both charges keep the carrier on the defect, and don't show that it glows. A width is at half height, for a Gaussian. It takes one vibration along the line for all those in the cell, and so is narrower than they would give wherever soft and stiff ones both take part. A cross-section is for direct capture by many phonons alone, into one final structure, and is the coefficient over √(3kT/m), with the density-of-states mass. It leaves out capture through excited or hydrogen-like states, other vibrations, Auger capture and light, so a real one can be far larger. The carrier is taken to be in its band, though many oxides trap holes by themselves. A host's atom between the sites, with an empty site beside it, has sometimes just swung aside by about 1 Å, with its bonds whole. A small v is a vacancy.", "band_gap_eV": {"HSE06": 5.59, "DD-r²SCAN": 6.65, "HISS": 6.62, "r²SCAN": 4.91}, "level_above_valence_band_eV": {"HSE06": 4.87, "DD-r²SCAN": 5.38, "HISS": 5.47, "r²SCAN": 4.23}, "distance_between_the_minima_u½Å": {"HSE06": 1.86, "DD-r²SCAN": 1.89, "HISS": 1.89, "r²SCAN": 1.85}, "longest_move_of_an_atom_Å": {"HSE06": 0.15, "DD-r²SCAN": 0.15, "HISS": 0.15, "r²SCAN": 0.15}, "part_of_each_relaxation_energy_from_ions_beyond_the_cell_eV": 0.2, "states": [{"charge": 0, "net_spin_μB": 0, "structure_in_HSE06": "One Zn lies on a 4-fold site of Al, with 3 N at 2.01 to 2.02 Å. A 4-fold site of N is empty, 1.82 Å from the Zn.", "relaxation_energy_eV": {"HSE06": 0.88, "DD-r²SCAN": 0.93, "HISS": 0.96, "r²SCAN": 0.87}, "phonon_energy_meV": {"HSE06": 40, "DD-r²SCAN": 41, "HISS": 42, "r²SCAN": 40}, "Huang_Rhys_factor": {"HSE06": 19.0, "DD-r²SCAN": 19.0, "HISS": 20.0, "r²SCAN": 18.0}}, {"charge": -1, "net_spin_μB": 1, "structure_in_HSE06": "One Zn lies on a 4-fold site of Al, with 3 N at 2.03 to 2.09 Å. A 4-fold site of N is empty, 1.72 Å from the Zn.", "relaxation_energy_eV": {"HSE06": 0.82, "DD-r²SCAN": 0.9, "HISS": 0.92, "r²SCAN": 0.83}, "phonon_energy_meV": {"HSE06": 41, "DD-r²SCAN": 42, "HISS": 43, "r²SCAN": 41}, "Huang_Rhys_factor": {"HSE06": 17.0, "DD-r²SCAN": 18.0, "HISS": 19.0, "r²SCAN": 17.0}}], "electron_capture": {"reaction": "Zn_Al–v_N(0) + e⁻ → Zn_Al–v_N(-1)", "centre": "neutral", "energy_released_eV": {"HSE06": 0.72, "DD-r²SCAN": 1.27, "HISS": 1.14, "r²SCAN": 0.67}, "barrier_rests_on_an_extended_curve_in": "DD-r²SCAN and HISS", "barrier_on_the_curves_eV": {"HSE06": 0.0, "DD-r²SCAN": 0.05, "HISS": 0.02, "r²SCAN": 0.01}, "Marcus's_barrier_eV": {"HSE06": 0.01, "DD-r²SCAN": 0.03, "HISS": 0.01, "r²SCAN": 0.01}, "emitted_light_eV": {"DD-r²SCAN": 0.37, "HISS": 0.23}, "absorbed_light_that_frees_the_carrier_eV": {"HSE06": 1.6, "DD-r²SCAN": 2.2, "HISS": 2.11, "r²SCAN": 1.54}, "direct_multiphonon_cross_section_at_300_K_cm²": {"HSE06": 1.3e-15, "DD-r²SCAN": 5.5e-16, "HISS": 1e-15, "r²SCAN": 1e-15}, "its_range_among_the_hybrids_in_decades": 0.4, "in_HSE06": {"coupling_eV_per_u½Å": 0.018, "coupling_taken_at": "Zn_Al–v_N(-1)", "Sommerfeld_factor_at_300_K": 1.0, "coefficient_at_300_K_cm³_per_s": 2.7e-08, "cross_section_cm²": {"150 K": 2e-15, "450 K": 9.3e-16}, "its_activation_energy_near_300_K_eV": -0.02}}, "hole_capture": {"reaction": "Zn_Al–v_N(-1) + h⁺ → Zn_Al–v_N(0)", "centre": "attractive", "energy_released_eV": {"HSE06": 4.87, "DD-r²SCAN": 5.38, "HISS": 5.47, "r²SCAN": 4.23}, "barrier_on_the_curves_eV": {"HSE06": "over 2.5", "DD-r²SCAN": "over 2.5", "HISS": "over 2.5", "r²SCAN": "over 2.5"}, "Marcus's_barrier_eV": {"HSE06": "over 2.5", "DD-r²SCAN": "over 2.5", "HISS": "over 2.5", "r²SCAN": "over 2.5"}, "emitted_light_eV": {"HSE06": 3.99, "DD-r²SCAN": 4.45, "HISS": 4.51, "r²SCAN": 3.36}, "its_width_at_0_K_eV": {"HSE06": 0.53, "DD-r²SCAN": 0.54, "HISS": 0.55, "r²SCAN": 0.52}, "absorbed_light_that_frees_the_carrier_eV": {"DD-r²SCAN": 6.28, "HISS": 6.39}, "doubts_on_the_cross_section": "In HSE06 the capture releases over three times its relaxation energy, where one vibration gives far too little, and other routes usually take over. An attractive centre often captures much faster through its hydrogen-like states.", "direct_multiphonon_cross_section_at_300_K_cm²": {"HSE06": "under 1e-24", "DD-r²SCAN": "under 1e-24", "HISS": "under 1e-24", "r²SCAN": "under 1e-24"}, "in_HSE06": {"coupling_eV_per_u½Å": 0.015, "coupling_taken_at": "Zn_Al–v_N(0)", "Sommerfeld_factor_at_300_K": 16.0}}, "agreement_between_methods": {"the_level_lies": {"in the gap's upper half": "HSE06, DD-r²SCAN, HISS and r²SCAN"}, "the_lower_barrier_on_the_curves_is": {"the electron's": "HSE06, DD-r²SCAN, HISS and r²SCAN"}, "the_electron's_capture_is": {"not inverted": "HSE06 and r²SCAN", "inverted": "DD-r²SCAN and HISS"}, "the_hole's_capture_is": {"inverted": "HSE06, DD-r²SCAN, HISS and r²SCAN"}, "range_of_λ_among_the_hybrids_as_percent_of_its_mean": 10}, "atoms_in_HSE06": {"orbital_that_takes_the_carrier": "By Löwdin's projections at x = 0.5 and one k-point, which can make like atoms differ, it has 25% on Al3 (mostly p), 15% on Al1 (mostly p) and 14% on Al2 (mostly p), and 5% on the half of the atoms that is furthest from the defect.", "bonds_and_near_distances_that_change_most_Å_from_0_to_-1": ["Al1–Al2 3.139 → 2.873", "Al3–Zn1 3.068 → 2.859", "Al2–Zn1 3.062 → 2.954", "N8–Al2 1.873 → 1.945", "N7–Al1 1.873 → 1.944", "N3–Zn1 2.021 → 2.089", "Al4–N6 1.908 → 1.870", "N5–Al3 1.868 → 1.906", "Al3–N4 1.868 → 1.903"], "shortest_distances_between_a_vacancy's_neighbours_Å": ["Al–Zn 3.07 → 2.86 (3.07 in the perfect crystal)", "Al–Al 3.14 → 2.87 (3.11 in the perfect crystal)", "Al–Zn 3.06 → 2.95 (3.11 in the perfect crystal)", "Al–Zn 3.06 → 2.96 (3.11 in the perfect crystal)", "Al–Al 3.14 → 3.10 (3.07 in the perfect crystal)", "Al–Al 3.13 → 3.11 (3.07 in the perfect crystal)"], "columns": "atom | place at x = 0, in Å from the defect's middle | move to x = 1, in Å | moments at x = 0 and 1, in μB", "nearest_atoms": ["Zn1 | 0.75 0.43 0.29 | -0.06 -0.03 -0.10 | 0.00 0.08", "Al1 | -0.74 -2.24 0.30 | -0.09 0.10 0.05 | 0.00 0.15", "Al2 | -2.31 0.48 0.30 | 0.05 -0.13 0.05 | 0.00 0.15", "Al3 | -0.74 -0.43 -2.25 | 0.07 0.04 0.04 | 0.00 0.15", "N1 | 0.79 2.34 -0.33 | 0.02 0.02 -0.01 | 0.00 0.02", "N2 | 2.42 -0.49 -0.33 | 0.02 0.01 -0.01 | 0.00 0.02", "N3 | 0.79 0.46 2.31 | -0.02 -0.01 -0.04 | 0.00 0.00", "N4 | -2.30 0.46 -2.77 | 0.02 -0.01 -0.01 | 0.00 0.01", "N5 | -0.75 -2.22 -2.77 | 0.00 0.02 -0.01 | 0.00 0.01", "N6 | 0.81 0.47 -2.78 | 0.06 0.03 -0.07 | 0.00 0.05", "N7 | 0.80 -3.11 -0.29 | -0.05 0.04 0.03 | 0.00 0.00", "N8 | -2.29 2.25 -0.29 | 0.01 -0.06 0.03 | 0.00 0.00", "Al4 | 0.81 0.47 -4.69 | 0.01 0.01 -0.03 | 0.00 0.01"]}, "curves_in_HSE06": {"columns": "x | Q in u½Å | the cell's energy in eV above its own minimum, of Zn_Al–v_N(0) | of Zn_Al–v_N(-1). Brackets mark a point that the curve leaves out, as one charge's electrons are changing their state there or before it, and a dash one that wasn't obtained.", "points": ["-1.98 | -3.67 | 2.600 | –", "-1.45 | -2.69 | 1.399 | –", "-0.95 | -1.76 | 0.599 | –", "-0.46 | -0.85 | 0.139 | (1.042)", "0.00 | 0.00 | 0.000 | 0.624", "0.25 | 0.46 | 0.043 | 0.369", "0.50 | 0.93 | 0.170 | 0.169", "0.75 | 1.39 | 0.383 | 0.043", "1.00 | 1.86 | 0.683 | 0.000", "1.45 | 2.70 | 1.443 | 0.148", "1.90 | 3.54 | 2.500 | 0.611", "2.35 | 4.37 | 3.857 | 1.412", "2.82 | 5.23 | 5.577 | 2.616"]}, "host_crystal": {"primitive_cell_Å": ["3.1071 0.0000 0.0000", "-1.5536 2.6908 0.0000", "0.0000 0.0000 4.9789"], "supercell_matrix": [[-4, 0, 0], [1, -2, 2], [2, 5, 0]], "nearest_image_Å": 12.4, "means_over_directions_in_r²SCAN": {"optical_permittivity": 4.24, "static_permittivity": 8.23, "mean_longitudinal_optical_phonon_meV": 113}, "masses_of_one_band_and_valley_in_HSE06": {"electron": {"density_of_states": 0.3, "harmonic_mean": 0.3}, "hole": {"density_of_states": 1.6, "harmonic_mean": 0.64}}}, "run_times": ["HSE06 relaxation and search for lower electronic states in our DFT code, 3 runs (159 atoms): 17 to 23 s each on one H100.", "HSE06 in our DFT code: both charges' relaxations, the points of both curves, and the searches for lower electronic states (159 atoms): 122 s on one H100.", "HSE06 relaxation of the perfect supercell, and band edges in the primitive cell, in our DFT code (160 atoms): 16 s on one H200.", "HSE06 electron–phonon couplings with the band edges in our DFT code (159 atoms): 82 s on one H100.", "DD-r²SCAN in our DFT code: both charges' relaxations, the points of both curves, and the searches for lower electronic states (159 atoms): 136 s on one H100.", "DD-r²SCAN relaxation of the perfect supercell, and band edges in the primitive cell, in our DFT code (160 atoms): 17 s on one H200.", "HISS in our DFT code: both charges' relaxations, the points of both curves, and the searches for lower electronic states (159 atoms): 181 s on one H100.", "HISS relaxation of the perfect supercell, and band edges in the primitive cell, in our DFT code (160 atoms): 34 s on one H200.", "r²SCAN in our DFT code: both charges' relaxations, the points of both curves, and the searches for lower electronic states (159 atoms): 445 s on 32 vCPUs (AMD EPYC 9755).", "r²SCAN relaxation of the perfect supercell, and band edges in the primitive cell, in our DFT code (160 atoms): 12 s on one H200."]}